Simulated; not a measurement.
{"series": "Ions by the loss of OMe from SiH₃₋ₙ(OMe)ₙ, in the gas", "what_changes": "the number of H ligands that OMe replaces, n", "about": "These values are gathered from the members' own records, and the series may have further members that aren't given here. A pair of members is compared in the methods that have both. The methods disagree on it if two put it in opposite orders, each by more than any stated margin, and it's otherwise too close to tell if one is within that margin. Signs are counted likewise. A percentage is null where the mean size is within the margin. Agreement between methods doesn't show that they're right.", "quantities": [{"quantity": "the threshold at 0 K of dissociative attachment, with the electron on what is lost, in eV", "methods_and_checks": ["A threshold is the least energy that an electron has to bring for the parts at rest, with no barrier or resonance calculated, and a negative one means that the step gives out energy. Single points in PySCF, in a triple-zeta basis with diffuse functions (quadruple zeta for CCSD(T)), on ωB97X-D3(BJ) structures, with a shared spin–orbit shift and, unless the value is vertical, zero-point energy. A member may never have been made. Each ion has the lowest form that any start reached. Other isomers weren't searched for, and may lie lower. Thresholds of attachment aren't checked against measurements."], "members": [{"member": "e⁻ + SiH2(OMe) → SiH2 + OCH3⁻", "ωB97M-V": 2.09, "PBE0-D3(BJ)": 2.34, "r²SCAN-D4": 2.45, "B2GP-PLYP-D3(BJ)": 2.3, "CCSD(T)": 2.18}, {"member": "e⁻ + SiH(OMe)2 → SiH(OMe) + OCH3⁻", "ωB97M-V": 1.68, "PBE0-D3(BJ)": 1.92, "r²SCAN-D4": 2.02, "B2GP-PLYP-D3(BJ)": 1.89, "CCSD(T)": 1.79}, {"member": "e⁻ + Si(OMe)3 → Si(OMe)2 + OCH3⁻", "ωB97M-V": 1.14, "PBE0-D3(BJ)": 1.39, "r²SCAN-D4": 1.5, "B2GP-PLYP-D3(BJ)": 1.34, "CCSD(T)": 1.29}], "agreement": {"margin": 0.05, "all methods": {"on_each_member's_sign": {"agree": 3, "disagree": 0}, "on_each_pair's_order": {"agree": 3, "disagree": 0}}, "PBE0-D3(BJ) against ωB97M-V": {"on_each_member's_sign": {"agree": 3, "disagree": 0}, "on_each_pair's_order": {"agree": 3, "disagree": 0}, "mean_difference": 0.247, "mean_absolute_difference_as_percent_of_the_mean_size": 15.1, "mean_absolute_difference_in_changes_between_members_as_percent_of_their_mean_size": 1.1}, "r²SCAN-D4 against ωB97M-V": {"on_each_member's_sign": {"agree": 3, "disagree": 0}, "on_each_pair's_order": {"agree": 3, "disagree": 0}, "mean_difference": 0.353, "mean_absolute_difference_as_percent_of_the_mean_size": 21.6, "mean_absolute_difference_in_changes_between_members_as_percent_of_their_mean_size": 2.1}, "B2GP-PLYP-D3(BJ) against ωB97M-V": {"on_each_member's_sign": {"agree": 3, "disagree": 0}, "on_each_pair's_order": {"agree": 3, "disagree": 0}, "mean_difference": 0.207, "mean_absolute_difference_as_percent_of_the_mean_size": 12.6, "mean_absolute_difference_in_changes_between_members_as_percent_of_their_mean_size": 1.1}, "CCSD(T) against ωB97M-V": {"on_each_member's_sign": {"agree": 3, "disagree": 0}, "on_each_pair's_order": {"agree": 3, "disagree": 0}, "mean_difference": 0.117, "mean_absolute_difference_as_percent_of_the_mean_size": 7.1, "mean_absolute_difference_in_changes_between_members_as_percent_of_their_mean_size": 6.3}}}, {"quantity": "the threshold at 0 K of dissociative ionisation, in eV", "methods_and_checks": ["A threshold is the least energy that an electron has to bring for the parts at rest, with no barrier or resonance calculated, and a negative one means that the step gives out energy. Single points in PySCF, in a triple-zeta basis with diffuse functions (quadruple zeta for CCSD(T)), on ωB97X-D3(BJ) structures, with a shared spin–orbit shift and, unless the value is vertical, zero-point energy. A member may never have been made. Each ion has the lowest form that any start reached. Other isomers weren't searched for, and may lie lower. The check that follows covers only the members that are marked as within it. On 16 measured thresholds of dissociative ionisation (of halomethanes, three hydrides and three carbonyls), ωB97M-V is off by a mean of 0.25 eV (2.1%), which passes the limit of 3% that was set beforehand, as do its trends."], "members": [{"member": "e⁻ + SiH2(OMe) → SiH2⁺ + OCH3 + 2 e⁻", "ωB97M-V": 12.6, "PBE0-D3(BJ)": 12.65, "r²SCAN-D4": 12.7, "B2GP-PLYP-D3(BJ)": 12.7, "CCSD(T)": 12.83}, {"member": "e⁻ + SiH(OMe)2 → SiH(OMe)⁺ + OCH3 + 2 e⁻", "ωB97M-V": 11.57, "PBE0-D3(BJ)": 11.59, "r²SCAN-D4": 11.59, "B2GP-PLYP-D3(BJ)": 11.67, "CCSD(T)": 11.8}, {"member": "e⁻ + Si(OMe)3 → Si(OMe)2⁺ + OCH3 + 2 e⁻", "ωB97M-V": 11.2, "PBE0-D3(BJ)": 11.18, "r²SCAN-D4": 11.16, "B2GP-PLYP-D3(BJ)": 11.27, "CCSD(T)": 11.43}], "agreement": {"margin": 0.05, "all methods": {"on_each_member's_sign": {"agree": 3, "disagree": 0}, "on_each_pair's_order": {"agree": 3, "disagree": 0}}, "PBE0-D3(BJ) against ωB97M-V": {"on_each_member's_sign": {"agree": 3, "disagree": 0}, "on_each_pair's_order": {"agree": 3, "disagree": 0}, "mean_difference": 0.0167, "mean_absolute_difference_as_percent_of_the_mean_size": 0.3, "mean_absolute_difference_in_changes_between_members_as_percent_of_their_mean_size": 5.0}, "r²SCAN-D4 against ωB97M-V": {"on_each_member's_sign": {"agree": 3, "disagree": 0}, "on_each_pair's_order": {"agree": 3, "disagree": 0}, "mean_difference": 0.0267, "mean_absolute_difference_as_percent_of_the_mean_size": 0.5, "mean_absolute_difference_in_changes_between_members_as_percent_of_their_mean_size": 10.0}, "B2GP-PLYP-D3(BJ) against ωB97M-V": {"on_each_member's_sign": {"agree": 3, "disagree": 0}, "on_each_pair's_order": {"agree": 3, "disagree": 0}, "mean_difference": 0.09, "mean_absolute_difference_as_percent_of_the_mean_size": 0.8, "mean_absolute_difference_in_changes_between_members_as_percent_of_their_mean_size": 2.1}, "CCSD(T) against ωB97M-V": {"on_each_member's_sign": {"agree": 3, "disagree": 0}, "on_each_pair's_order": {"agree": 3, "disagree": 0}, "mean_difference": 0.23, "mean_absolute_difference_as_percent_of_the_mean_size": 2.0, "mean_absolute_difference_in_changes_between_members_as_percent_of_their_mean_size": 0.0}}}, {"quantity": "the threshold at 0 K of dissociative attachment, with the electron on what remains, in eV", "methods_and_checks": ["A threshold is the least energy that an electron has to bring for the parts at rest, with no barrier or resonance calculated, and a negative one means that the step gives out energy. Single points in PySCF, in a triple-zeta basis with diffuse functions (quadruple zeta for CCSD(T)), on ωB97X-D3(BJ) structures, with a shared spin–orbit shift and, unless the value is vertical, zero-point energy. A member may never have been made. Each ion has the lowest form that any start reached. Other isomers weren't searched for, and may lie lower. Thresholds of attachment aren't checked against measurements."], "members": [{"member": "e⁻ + SiH2(OMe) → SiH2⁻ + OCH3", "ωB97M-V": 2.58, "PBE0-D3(BJ)": 2.47, "r²SCAN-D4": 2.46, "B2GP-PLYP-D3(BJ)": 2.78, "CCSD(T)": 2.65}, {"member": "e⁻ + SiH(OMe)2 → SiH(OMe)⁻ + OCH3", "ωB97M-V": 2.87, "PBE0-D3(BJ)": 2.78, "r²SCAN-D4": 2.81, "B2GP-PLYP-D3(BJ)": 3.08, "CCSD(T)": 2.98}], "agreement": {"margin": 0.05, "all methods": {"on_each_member's_sign": {"agree": 2, "disagree": 0}, "on_each_pair's_order": {"agree": 1, "disagree": 0}}, "PBE0-D3(BJ) against ωB97M-V": {"on_each_member's_sign": {"agree": 2, "disagree": 0}, "on_each_pair's_order": {"agree": 1, "disagree": 0}, "mean_difference": -0.1, "mean_absolute_difference_as_percent_of_the_mean_size": 3.7, "mean_absolute_difference_in_changes_between_members_as_percent_of_their_mean_size": 6.9}, "r²SCAN-D4 against ωB97M-V": {"on_each_member's_sign": {"agree": 2, "disagree": 0}, "on_each_pair's_order": {"agree": 1, "disagree": 0}, "mean_difference": -0.09, "mean_absolute_difference_as_percent_of_the_mean_size": 3.3, "mean_absolute_difference_in_changes_between_members_as_percent_of_their_mean_size": 20.7}, "B2GP-PLYP-D3(BJ) against ωB97M-V": {"on_each_member's_sign": {"agree": 2, "disagree": 0}, "on_each_pair's_order": {"agree": 1, "disagree": 0}, "mean_difference": 0.205, "mean_absolute_difference_as_percent_of_the_mean_size": 7.5, "mean_absolute_difference_in_changes_between_members_as_percent_of_their_mean_size": 3.4}, "CCSD(T) against ωB97M-V": {"on_each_member's_sign": {"agree": 2, "disagree": 0}, "on_each_pair's_order": {"agree": 1, "disagree": 0}, "mean_difference": 0.09, "mean_absolute_difference_as_percent_of_the_mean_size": 3.3, "mean_absolute_difference_in_changes_between_members_as_percent_of_their_mean_size": 13.8}}}]}